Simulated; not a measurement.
{"property": "core-level binding energies and their shifts (XPS)", "surface": "bare Ge(100), with buckled dimers (p(2×2))", "species": "AlMe3 (trimethylaluminium), adsorbed whole. 1 of its C is bonded to 1 Ge of the surface; its Al is bonded to 2 Ge of the surface.", "structure_from": "r²SCAN+rVV10 in our DFT code relaxed it, after a search with a learned potential. It's the lowest structure found in which the adsorbate stays whole, but the search also met a lower product of a reaction.", "series": ["Core levels after adsorption of the methylaluminium chlorides on bare Ge(100), with buckled dimers (p(2×2)), changing the number of Cl", "Core levels after adsorption of compounds of Al on bare Ge(100), with buckled dimers (p(2×2)), changing the ligands", "Core levels after adsorption of the compounds MMe3 on bare Ge(100), with buckled dimers (p(2×2)), changing the central atom M", "Core levels after adsorption of AlMe3 on the bare (100) faces of group IV, changing the crystal", "Core levels after adsorption of AlMe3 on Ge(100), changing how the surface is ended"], "slab": "The slab was cut from the bulk crystal, with 7 atomic layers and an H-capped back. The lowest 2 layers and their H are held. Here its cell has 56 Ge, 25 H, Al and 3 C in all, on 1.28 nm², which makes 0.78 of the added species per nm². The p(2×2) buckling stands in for the real face's closely related c(4×2).", "definition": "A binding energy is the energy that takes one electron out of that atom's core shell, with the other electrons relaxed and the nuclei held, as in the main line of an X-ray photoelectron spectrum (XPS). It counts from the clean face's vacuum level, with the substrate's own lines held where they are on the clean face, as spectra are aligned in practice. A measured spectrum counts from the sample's Fermi level, and so lies several eV lower, so it's the distances between the lines here, the substrate's included, that compare with one. A shift is this line less the other, so that a positive one is a higher binding energy. Its initial-state part is the change in the depth of the shell's Kohn–Sham level without a hole, and its final-state part is the rest, which is negative where the hole is better screened. Satellites, multiplets and vibrations are left out.", "method": "Plane-wave PAW DFT in VASP 6.6.1, in r²SCAN, HSE06 and PBEsol, all on that one structure, with a cutoff of 450 eV, real-space projectors, Gaussian smearing of 0.05 eV, a shifted 2×2 mesh, and the Coulomb kernel cut off across the vacuum. The PAW files are Ge_d, H, Al_GW and C. Each energy is the difference of two self-consistent total energies, with and without the hole (ΔSCF). The hole is spherical and has no spin, and the rest of the core is frozen. The runs have no spin. The electron leaves the slab. Our own classical correction turns the thin slab, with a hole in every cell, into a thick solid with one hole. It treats the hole as a charge in a layered dielectric (after Komsa and Pasquarello, Phys. Rev. Lett. 110, 095505, 2013), whose permittivity is the slab's own answer to a field in r²SCAN. With a hole the bands' fillings are held, with few or no empty bands, so VASP's warnings of too few bands and of their order are expected. The energy is minimised until a step gains under 3 meV, or for at most 16 steps (twice, if those still gain over 30), in PBEsol from the ground state's orbitals, and then in each other functional from the last one's. That aims at the state which grows out of the ground state, though where the hole pulls an empty level down, electrons can drift into it. Ge's 3d shell is in the valence, so a hole in its 3p shell stands in for one in 3d. HSE06 took one point of that mesh, plus r²SCAN's change from there to the whole mesh. Charges are Bader's, from critic2, and count the hole's own. They're only a rough guide to a shift, since a hole makes its atom's basin swell, and the border between two atoms of one element moves easily. So a species' gain of Bader electrons overstates what the hole draws from the slab, most of all where its atom is bonded to the surface. A bond here is a distance within about 0.4 Å of the sum of two covalent radii.", "scale": "The calculation gives only differences, so each functional is made to match one measured line of each element, which no shift depends on: Al 2p3/2 at 72.7 eV from the Fermi level in aluminium (as given by Preobrajenski et al., 2021), with HSE06 made to match r²SCAN on AlCl3 gas instead; C 1s at 290.84 eV in CH4 gas (as given by Wang and Chong, 2025); Ge 3d5/2 at 36.85 eV in GeH4 gas (our estimate from the unresolved doublet's 36.9 eV in Perry and Jolly, 1973, on a later calibration). ", "known_errors": "Our lab check was on bare and ended faces of Si, Ge, diamond and SiC, small organic molecules on Si and Ge, and bare III–V faces. r²SCAN missed 31 measured shifts between two lines of one element in one sample by 0.12 eV on average, or 25% of their mean size (HSE06 by 0.12 eV and PBEsol by 0.14 eV), and by 0.6 at most, and had the right sign in 24 of the 25 of 0.2 eV or more. It missed 6 distances between lines of unlike elements by 0.17 eV on average, or 0.06% (HSE06 by 0.16 eV and PBEsol by 0.24 eV), and by 0.3 at most. In a change of those from one species or surface to another it missed by 0.23 eV, or 25% of the changes' mean size. That met our own marks. It had no case like this one, with such a species on this sort of substrate, so these values' errors may be larger. The scale of Al is set in a metallic crystal, and carries over to other materials less well. On such scales r²SCAN's binding energies of gases were off from measurements by -0.1 to +0.1 eV for Sn, -1.2 to -0.3 eV for Ti, -1.1 to -0.3 eV for Cr, +0.3 to +0.4 eV for Fe and +0.2 to +0.9 eV for Co (at most 0.3%), and no other element was tested. A distance between such a line and another element's has that error too, and shifts between like compounds should be surer. On the molecules by which we chose the PAW files, r²SCAN's shifts differed on average from those of all-electron PySCF, whose whole core relaxes, by 0.15 eV for Al (6%; 6 molecules; 0.09 eV in the final-state part alone), 0.05 eV for C (1%; 10 molecules; 0.03 eV in the final-state part alone) and 0.04 eV for Ge (1%; 5 molecules; 0.10 eV in the final-state part alone). In tests on a few insulators and semiconductors, a line moved by 0.03 eV on average and 0.16 at most with the holes twice as far apart, at the same coverage (21 holes, in PBEsol); by 0.03 eV on average and 0.10 at most with a thicker slab (9 holes, in PBEsol); by 0.01 eV on average and 0.08 at most with a finer k-mesh (15 holes, in PBEsol); by 0.03 eV on average and 0.13 at most with a cutoff of 600 eV and exact projectors (9 holes, in r²SCAN). No shift of a surface species from a free molecule was checked against measurements, and such a one also has the error of the face's vacuum level. The lines are for this coverage, and include the field of the species in the other cells. In three PBEsol tests outside metals, a quarter of the coverage moved a line by 0.14 to 0.37 eV, or 14 to 27% of the species' change to the vacuum level. A line also depends on its structure: bonds 0.02 Å shorter moved one molecule's Hf 4f by 0.22 eV.", "substrate": {"about": "Its own lines are of a hole on one atom near the clean slab's middle, which is only 4 Å under its outermost atoms, moved by their initial-state shifts to the mean of that element's atoms there.", "binding_energy_eV": {"Ge 3d5/2": {"r²SCAN": 33.8, "HSE06": 33.82, "PBEsol": 33.82}}, "standard_deviation_of_those_atoms'_levels_in_r²SCAN_eV": {"Ge": 0.07}, "electronic_permittivity_in_the_slab's_middle_in_r²SCAN": 17.0, "change_of_the_vacuum_level_from_the_clean_face's_in_r²SCAN_eV": -0.37}, "lines": [{"line": "Al 2p3/2", "atom": "Al1", "which_is": "Al in AlMe3, bonded to 3 C, and to 2 Ge of the surface", "atoms_like_it_with_itself": 1, "bond_lengths_ang": {"C": [1.95, 1.95, 2.29], "surface Ge": [2.69, 2.7]}, "height_over_the_clean_face's_outermost_heavy_atom_ang": 1.0, "binding_energy_eV": {"r²SCAN": 78.4, "HSE06": 78.36, "PBEsol": 78.23}, "shifts": [{"from": "free AlMe3's Al bonded to 3 C", "eV": {"r²SCAN": -0.94, "HSE06": -0.94, "PBEsol": -1.08}, "initial-state_part_in_r²SCAN_eV": 1.64, "final-state_part_in_r²SCAN_eV": -2.58}], "in_r²SCAN": {"bader_charge_without_and_with_the_hole_e": [2.18, 1.71], "species'_gain_of_bader_electrons_with_the_hole": 0.88, "correction_for_the_hole's_images_already_included_eV": 2.41}}, {"line": "C 1s", "atom": "C2", "which_is": "C in AlMe3, bonded to 3 H and Al, and to Ge of the surface", "atoms_like_it_with_itself": 1, "bond_lengths_ang": {"H": [1.09, 1.09, 1.1], "Al": [2.29], "surface Ge": [2.12]}, "height_over_the_clean_face's_outermost_heavy_atom_ang": 1.5, "binding_energy_eV": {"r²SCAN": 289.32, "HSE06": 289.31, "PBEsol": 289.28}, "shifts": [{"from": "free AlMe3's C bonded to 3 H and Al", "eV": {"r²SCAN": -0.13, "HSE06": -0.17, "PBEsol": -0.26}, "initial-state_part_in_r²SCAN_eV": 2.42, "final-state_part_in_r²SCAN_eV": -2.55}], "in_r²SCAN": {"bader_charge_without_and_with_the_hole_e": [-0.67, -1.35], "species'_gain_of_bader_electrons_with_the_hole": 0.43, "correction_for_the_hole's_images_already_included_eV": 2.47}}, {"line": "C 1s", "atom": "C3", "which_is": "C in AlMe3, bonded to 3 H and Al", "atoms_like_it_with_itself": 2, "bond_lengths_ang": {"H": [1.09, 1.09, 1.1], "Al": [1.95]}, "height_over_the_clean_face's_outermost_heavy_atom_ang": 1.3, "binding_energy_eV": {"r²SCAN": 288.28, "HSE06": 288.3, "PBEsol": 288.29}, "shifts": [{"from": "free AlMe3's C bonded to 3 H and Al", "eV": {"r²SCAN": -1.17, "HSE06": -1.18, "PBEsol": -1.25}, "initial-state_part_in_r²SCAN_eV": 0.92, "final-state_part_in_r²SCAN_eV": -2.09}], "in_r²SCAN": {"bader_charge_without_and_with_the_hole_e": [-0.78, -1.42], "species'_gain_of_bader_electrons_with_the_hole": 0.24, "correction_for_the_hole's_images_already_included_eV": 2.52}}, {"line": "Ge 3d5/2", "atom": "Ge4", "which_is": "surface Ge bonded to 3 Ge, and to C and Al of the species", "atoms_like_it_with_itself": 1, "bond_lengths_ang": {"Ge": [2.48, 2.53, 2.6], "species C": [2.12], "species Al": [2.7]}, "height_over_the_clean_face's_outermost_heavy_atom_ang": -0.4, "binding_energy_eV": {"r²SCAN": 34.26, "HSE06": 34.34, "PBEsol": 34.24}, "shifts": [{"from": "the substrate's own line", "eV": {"r²SCAN": 0.47, "HSE06": 0.51, "PBEsol": 0.41}, "initial-state_part_in_r²SCAN_eV": 0.38, "final-state_part_in_r²SCAN_eV": 0.09}], "in_r²SCAN": {"bader_charge_without_and_with_the_hole_e": [0.19, -0.08], "correction_for_the_hole's_images_already_included_eV": 2.23}}, {"line": "Ge 3d5/2", "atom": "Ge5", "which_is": "surface Ge bonded to 4 Ge, and to Al of the species", "atoms_like_it_with_itself": 1, "bond_lengths_ang": {"Ge": [2.48, 2.51, 2.53, 2.6], "species Al": [2.69]}, "height_over_the_clean_face's_outermost_heavy_atom_ang": -1.6, "binding_energy_eV": {"r²SCAN": 34.0, "HSE06": 34.06, "PBEsol": 34.0}, "shifts": [{"from": "the substrate's own line", "eV": {"r²SCAN": 0.2, "HSE06": 0.24, "PBEsol": 0.18}, "initial-state_part_in_r²SCAN_eV": 0.24, "final-state_part_in_r²SCAN_eV": -0.04}], "in_r²SCAN": {"bader_charge_without_and_with_the_hole_e": [-0.43, -0.68], "correction_for_the_hole's_images_already_included_eV": 2.19}}], "agreement_of_the_functionals": {"shifts_whose_sign_they_agree_on": 5, "shifts_whose_sign_they_disagree_on": 0, "their_mean_span": "0.10 eV, or 18% of the shifts' mean size"}, "clean_face's_top_atoms'_binding_energies_in_r²SCAN_eV": ["Ge bonded to 3 Ge, 0.0 Å deep: 33.29", "Ge bonded to 4 Ge, 1.6 Å deep: 33.65", "Ge bonded to 3 Ge, 0.8 Å deep: 33.86"], "structure": {"about": "In Å, with z along the outward normal. The atoms with lines are numbered, and the rest of the species and the slab's nearest atoms follow.", "cell_ang": [[11.313, 0.0, 0.0], [0.0, 11.313, 0.0], [0.0, 0.0, 23.0]], "atoms": ["Al1 0.00 0.00 0.00", "C2 -0.94 -2.03 0.47", "C3 -1.66 0.98 0.28", "Ge4 -0.09 -2.27 -1.45", "Ge5 0.66 -0.06 -2.61", "C 1.54 0.15 1.19", "H 2.13 1.06 1.04", "H 2.23 -0.70 1.13", "H 1.16 0.20 2.22", "H -0.42 -1.65 1.36", "H -0.92 -3.11 0.63", "H -1.98 -1.70 0.46", "H -1.99 0.79 1.31", "H -1.56 2.06 0.15", "H -2.45 0.62 -0.39", "Ge -2.13 -2.90 -2.72", "Ge 2.88 0.71 -1.84", "Ge -0.82 1.43 -3.98", "Ge 2.06 -1.49 -4.16", "Ge 1.75 -3.96 -1.04", "Ge -4.31 2.13 -1.84", "Ge -1.16 4.69 -1.09", "Ge -2.19 3.02 -2.66", "Ge 4.47 -1.06 -1.06", "Ge -0.75 -4.30 -4.23", "Ge 0.57 -5.55 -2.59", "Ge -5.17 -0.03 -2.62"]}, "run_times": ["the ground state of a slab in VASP, in PBEsol and then r²SCAN, with its answer to a field (85 atoms): 1,485 s on 16 vCPUs (AMD EPYC).", "the ground state of a slab in VASP, in PBEsol and then r²SCAN and then HSE06 (85 atoms): 3,012 s on 16 vCPUs (AMD EPYC).", "a core hole of a slab in VASP, in PBEsol and then r²SCAN, 5 runs (85 atoms): 401 to 1,142 s each on 16 vCPUs (AMD EPYC, Intel Xeon).", "a core hole of a slab in VASP, in PBEsol and then r²SCAN and then HSE06, 5 runs (85 atoms): 1,013 to 1,689 s each on 16 vCPUs (AMD EPYC, Intel Xeon)."]}